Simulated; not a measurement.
{"formula": "ZnS", "space_group": "P6_3mc", "property": "core-level binding energy in X-ray photoemission", "of": {"line": "S 2p3/2"}, "method": {"name": "HSE06 without the valence electrons' spin–orbit coupling, with a core electron taken out of one atom in a supercell of 72 atoms, and the valence electrons relaxed (ΔSCF)", "program": "dft", "known_error": "In our tests without moments, this calculation in HSE06 missed 25 measured lines of B to Ti by 0.45 eV on average, mostly on the low side."}, "notes": ["The hole leaves the supercell charged. The DFT code adds 0.34 eV for its periodic images, with the electrons' permittivity of 5.4 that it gives in r²SCAN.", "Counted from the valence band's top, an energy tells as much of that top as of the atom's charge, and a spectrum that is counted from the Fermi level would lie higher.", "The sites of S are numbered as the structure lists them, and a value without a site is the mean over its atoms.", "The energies are the calculation's own, with no measured line to set their scale. In the supercell, the DFT code's search for a lower state of the electrons was off. Satellites, vibrations and surfaces are left out.", "The remaining notes are on the crystal's structure and ground state.", "The gap in r²SCAN is typically 20 to 30% too narrow, by our tests."], "structure": {"cell": {"a": 3.809, "c": 12.466}, "sites": [["Zn", "2a", 0, 0, 0], ["Zn", "2b", "1/3", "2/3", 0.2499], ["S", "2a", 0, 0, 0.1871], ["S", "2b", "1/3", "2/3", 0.4375]], "relaxed_in": "r²SCAN", "starting_structure": "a measured one from the Crystallography Open Database"}, "values": {"binding_energy_from_the_valence_band_top_eV": 160.34, "binding_energy_from_the_valence_band_top_by_site_eV": {"S1": 160.35, "S2": 160.33}, "counted_from": "the valence band's top"}, "ground_state": {"method": "r²SCAN", "program": "dft", "energy_above_hull_meV_per_atom": 0, "magnetic_order": "none"}, "notes_on_the_results": {"notes": ["The same calculation in plain r²SCAN gives a mean of 162.87 eV. Part of that difference is the core's own, and alike in all of the element's crystals."]}, "run_times": {"this_property": ["HSE06 single point (8 atoms, 72 k-points): 16 s on 16 vCPUs (AMD EPYC).", "r²SCAN DFPT permittivity and Born charges with their ground state (8 atoms, 192 k-points, further k-points of its own for the field's response): 15 s on 16 vCPUs (AMD EPYC).", "pydefect, image-charge correction: 2 s on 4 vCPUs (AMD EPYC).", "HSE06 ΔSCF core-level binding energy from a ground state and a spin-polarised core-hole run, 2 runs (72 atoms, 2×2×2 k-mesh): 40 to 53 min each on 32 vCPUs (Intel Xeon).", "r²SCAN single point (8 atoms, 72 k-points): 6 s on 4 vCPUs (AMD EPYC).", "r²SCAN ΔSCF core-level binding energy from a ground state and a spin-polarised core-hole run, 2 runs (72 atoms, 2×2×2 k-mesh): 74 to 88 s each on 16 vCPUs (AMD EPYC).", "Together these used 51 vCPU-hours."]}}